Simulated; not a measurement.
{"formula": "Sc2CrB6", "space_group": "Pbam", "property": "orbital make-up of the electronic states", "method": {"name": "r²SCAN, with Löwdin's projections of the states", "program": "our DFT code", "known_error": "In our tests on 61 crystals, our DFT code and VASP agreed within 0.05 eV on a centre and 1 point on a share nine times in ten, but another choice of orbitals often changes a share by 10 to 60% of itself, and typically moves a centre by 0.1 eV, or by 0.3 for an early metal's d and 0.7 for a metal's p."}, "notes": ["Our DFT code projects the states on free atoms' orbitals, made orthogonal by Löwdin's method, and our own script averages over energy, so counts and shares are approximate.", "A shell's centre is the mean energy of the middle 80% of its filled states, over all its element's atoms, and its marks are the means around their 10% and 90% points. Its count includes its share of the bonds, so a formally empty shell has one too.", "Energies are from the Fermi level, and states are counted down to −17 eV. A shell may have gaps between its marks, so its centre is a mean and needn't be a level. Weight in a distant band can pull a mark far out, and the centre too.", "Densities of states are of both spins, and are converged to about 5%, except beside narrow peaks and in dips. Those at the Fermi level are averaged over about 0.1 eV, so beside a steep edge they take in its tail.", "The rest of the states lies in shells that aren't named, such as most elements' outer s, or in no orbital, as between the atoms. Most metals' empty p shells aren't projected on, so their neighbours' counts and shares take in part of that weight.", "The d shell of Sc is wide enough to take in part of the neighbours' states, so its weight in the filled states and at the Fermi level can be too high.", "The remaining notes are on the crystal's structure and ground state.", "r²SCAN puts the magnetic metals Cr, Fe and Co too low in energy beside many of their compounds, so one that has been made can seem unstable, most of all where that element is among its competing phases.", "r²SCAN can give a metal moments that are too large, or that the real one lacks, and can choose the wrong order."], "caution": "The crystal's structure or ground state is in some doubt; see the notes after the results.", "structure": {"cell": {"a": 8.892, "b": 11.168, "c": 3.38}, "sites": [["Sc", "4g", 0.0572, 0.1299, 0], ["Sc", "4g", 0.1779, 0.4146, 0], ["Cr", "4g", 0.1405, 0.6804, 0], ["B", "4h", 0.0197, 0.2884, 0.5], ["B", "4h", 0.0533, 0.5653, 0.5], ["B", "4h", 0.0991, 0.9727, 0.5], ["B", "4h", 0.1306, 0.8172, 0.5], ["B", "4h", 0.2056, 0.237, 0.5], ["B", "4h", 0.2485, 0.0796, 0.5]], "relaxed_in": "r²SCAN", "starting_structure": "a measured one from the Crystallography Open Database"}, "values": {"filled_shells": {"Sc 3d": {"electrons_per_atom": 1.8, "centre_eV": -2.96, "lower_mark_eV": -8.3, "upper_mark_eV": -0.5}, "Cr 3d": {"electrons_per_atom": 5.0, "centre_eV": -2.25, "lower_mark_eV": -6.2, "upper_mark_eV": -0.5}, "B 2p": {"electrons_per_atom": 2.6, "centre_eV": -4.16, "lower_mark_eV": -9.0, "upper_mark_eV": -1.5}}, "states_at_the_fermi_level_per_eV_per_atom": 0.19, "mean_states_per_eV_per_atom_in_ranges_from_the_fermi_level": {"−1.5 to 0 eV": 0.33, "−0.3 to 0 eV": 0.26, "0 to 0.3 eV": 0.15, "0 to 1.5 eV": 0.19}, "shares_at_the_fermi_level_percent": {"Cr 3d": 38, "Sc 3d": 36, "B 2p": 22, "the rest": 4}, "states_at_the_fermi_level_per_eV_per_atom_of_its_element": {"Sc 3d": 0.32, "Cr 3d": 0.66, "B 2p": 0.065}}, "ground_state": {"method": "r²SCAN", "program": "our DFT code", "energy_above_hull_meV_per_atom": 1, "magnetic_order": "antiferromagnetic", "kind_of_order_is_decided_in_this_method": false}, "notes_on_the_results": {"notes": ["Within 1.5 eV of the Fermi level the density of states, per eV and atom and averaged over about 0.1 eV, is highest (0.44) at −1.05 eV. Within 1.5 eV of the Fermi level it is lowest (0.14) at +0.75 eV.", "The remaining notes are on the crystal's structure and ground state.", "The magnetic order is undecided, since the lowest states are too close to rank with confidence."]}, "run_times": {"this_property": ["Our DFT code, r²SCAN single point with density of states (72 atoms, 99 k-points, 475-point k-mesh for the density of states, spin-polarised): 7.3 min on 16 vCPUs (AMD EPYC)."]}}